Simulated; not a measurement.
{"formula": "Sc3PdGe3", "space_group": "C2/m", "property": "plasma frequency and Fermi velocity", "method": {"name": "r²SCAN", "program": "The DFT code and BoltzTraP2 26.3.1", "known_error": "In our tests on 28 metals, its plasma frequencies missed the measured ones by 13% in the median and were mostly too high, most of all in the magnets Fe and FeSn, at 1.7 and 2.6 times the measured."}, "notes": ["BoltzTraP2 interpolated the bands from 614 irreducible k-points. The sums over the Fermi surface are at 300 K, without spin–orbit coupling. The plasma frequency is Drude's, unscreened. All electrons are taken to have one mean free path λ, which isn't calculated. Correlations that make electrons heavier are left out."], "values": {"plasma_frequency_eV": 2.6, "rms_fermi_velocity_1e5_m_per_s": 3.44, "resistivity_times_mean_free_path_1e-16_ohm_m2": 26.6, "lowest_plasma_frequency_eV": 2.2, "highest_plasma_frequency_eV": 3.2, "resistivity_times_mean_free_path_along_best_axis_1e-16_ohm_m2": 18.3, "resistivity_times_mean_free_path_along_worst_axis_1e-16_ohm_m2": 34.7}, "structure": {"cell": {"a": 10.199, "b": 4.09, "c": 13.136, "beta": 109.54}, "sites": [["Sc", "4i", 0.024, 0, 0.3768], ["Sc", "4i", 0.1001, 0, 0.9225], ["Sc", "4i", 0.2343, 0, 0.225], ["Pd", "4i", 0.2639, 0, 0.5996], ["Ge", "4i", 0.3731, 0, 0.9246], ["Ge", "4i", 0.3757, 0, 0.4471], ["Ge", "4i", 0.4791, 0, 0.7692]], "relaxed_in": "r²SCAN", "starting_structure": "a calculated one from the Alexandria database"}, "ground_state": {"method": "r²SCAN", "program": "dft", "energy_above_hull_meV_per_atom": 11, "magnetic_order": "none"}, "notes_on_the_results": {"notes": ["The plasma frequency is 3.20 eV along [10−1], 2.26 along b and 2.20 at 15° from [101], with a root mean square of 2.60. On their own k-mesh, these sums have 0.40 states per eV and atom at the Fermi level.", "The resistivity times λ is 18.3 × 10⁻¹⁶ Ω m² at 2° from [10−1], 34.2 along b and 34.7 at 17° from [101], with a harmonic mean of 26.6."]}, "run_times": {"this_property": ["r²SCAN single point with band energies, 5 runs (14 atoms, 200 k-points): from 15 s (bands at 82 k-points) to 50 s (bands at 614 k-points) on 16 vCPUs, summing to 2.9 min.", "BoltzTraP2, band interpolation and Boltzmann transport, 3 runs (14 atoms, 8 bands): from 3 s (82 irreducible k-points) to 3 s (614 irreducible k-points) on 4 vCPUs (AMD EPYC), summing to 9 s.", "Together these used 46 vCPU-minutes."]}}